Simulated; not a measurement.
{"formula": "Y2Pt9Bi", "space_group": "P4/mmm", "property": "plasma frequency and Fermi velocity", "method": {"name": "r²SCAN", "program": "The DFT code and BoltzTraP2 26.3.1", "known_error": "In our tests on 28 metals, its plasma frequencies missed the measured ones by 13% in the median and were mostly too high, most of all in the magnets Fe and FeSn, at 1.7 and 2.6 times the measured."}, "notes": ["BoltzTraP2 interpolated the bands from 11616 irreducible k-points. The sums over the Fermi surface are at 300 K, without spin–orbit coupling. The plasma frequency is Drude's, unscreened. All electrons are taken to have one mean free path λ, which isn't calculated. Correlations that make electrons heavier are left out."], "structure": {"cell": {"a": 4.096, "c": 12.385}, "sites": [["Y", "2g", 0, 0, 0.3368], ["Pt", "1c", 0.5, 0.5, 0], ["Pt", "2e", 0, 0.5, 0.5], ["Pt", "2h", 0.5, 0.5, 0.3322], ["Pt", "4i", 0, 0.5, 0.1688], ["Bi", "1a", 0, 0, 0]], "relaxed_in": "r²SCAN", "starting_structure": "a calculated one from the Alexandria database"}, "values": {"plasma_frequency_eV": 3.04, "rms_fermi_velocity_1e5_m_per_s": 3.69, "resistivity_times_mean_free_path_1e-16_ohm_m2": 22.4, "lowest_plasma_frequency_eV": 2.84, "highest_plasma_frequency_eV": 3.14, "resistivity_times_mean_free_path_along_best_axis_1e-16_ohm_m2": 21.8, "resistivity_times_mean_free_path_along_worst_axis_1e-16_ohm_m2": 23.8}, "ground_state": {"method": "r²SCAN", "program": "dft", "energy_above_hull_meV_per_atom": 54, "magnetic_order": "none"}, "notes_on_the_results": {"notes": ["The plasma frequency is 3.14 eV in the ab plane and 2.84 along c, with a root mean square of 3.04. On their own k-mesh, these sums have 0.45 states per eV and atom at the Fermi level.", "The resistivity times λ is 21.8 × 10⁻¹⁶ Ω m² in the ab plane and 23.8 along c, with a harmonic mean of 22.4."]}, "run_times": {"this_property": ["r²SCAN single point with band energies (12 atoms, 200 k-points, bands at 50 k-points): 21 s on 4 vCPUs (AMD EPYC).", "r²SCAN single point with band energies, 31 runs (12 atoms, 200 k-points): from 12 s (bands at 110 k-points) to 34 s (bands at 830 k-points) on 16 vCPUs, summing to 14 min.", "BoltzTraP2, band interpolation and Boltzmann transport, 5 runs (12 atoms, 9 bands): from 3 s (50 irreducible k-points) to 22 s (1,598 irreducible k-points) on 4 vCPUs (AMD EPYC), summing to 40 s.", "BoltzTraP2, band interpolation and Boltzmann transport, 2 runs (12 atoms, 9 bands): 1.8 min (4,332 irreducible k-points) and 14 min (11,616 irreducible k-points) on 32 vCPUs (AMD EPYC).", "Together these used 12 vCPU-hours."]}}